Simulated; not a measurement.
{"formula": "Ag6Cl5F", "space_group": "C2/m", "property": "band gap", "method": {"name": "HSE06, without phonons or spin–orbit coupling, but for the values that name the coupling", "program": "dft", "known_error": "In our tests on 80 compounds of Cu or Ag, HSE06 missed the measured gap by 0.35 eV on average, and was usually too narrow."}, "notes": ["HSE06's band edges were sought on its k-mesh, at points where the ground state's bands lie at or near their edges, and where its own levels pointed to a narrower gap. So a place that symmetry doesn't fix is usually taken from those bands, and is only rough.", "Coordinates of k are in the reciprocal axes of the conventional cell."], "values": {"band_gap_eV": 2.02, "gap_type": "indirect", "valence_top_at": "near k = (0.44, 0, −0.62)", "conduction_bottom_at": "Γ", "least_direct_gap_eV": 2.12, "least_direct_gap_at": "Γ", "band_gap_with_spin_orbit_eV": 2.0}, "structure": {"cell": {"a": 6.676, "b": 11.513, "c": 6.659, "beta": 109.48}, "sites": [["Ag", "4i", 0.2713, 0, 0.7341], ["Ag", "8j", 0.2333, 0.3463, 0.7374], ["Cl", "2a", 0, 0, 0], ["Cl", "4g", 0, 0.3329, 0], ["Cl", "4h", 0, 0.1676, 0.5], ["F", "2d", 0, 0.5, 0.5]], "relaxed_in": "r²SCAN", "starting_structure": "a calculated one from the Alexandria database"}, "ground_state": {"method": "r²SCAN", "program": "dft", "energy_above_hull_meV_per_atom": 4, "band_gap_eV": 1.07, "magnetic_order": "none"}, "notes_on_the_results": {"notes": ["The gap with spin–orbit coupling is HSE06's, less the 0.02 eV that the coupling takes from the gap in r²SCAN on this structure."]}, "run_times": {"this_property": ["HSE06 single point with band energies (12 atoms, 4×4×4 k-mesh, bands at 3 k-points): 53 s on 16 vCPUs (Intel Xeon).", "r²SCAN+SOC single point with band energies (12 atoms, 36 k-points, with a search for the band edges over many further k-points): 24 s on 16 vCPUs (Intel Xeon).", "Together these used 21 vCPU-minutes.", "Of these, the runs added for a study of the band edges with spin–orbit coupling (methods run: r²SCAN+SOC) used 6.4 vCPU-minutes.", "A calculation may also rest on runs that weren't added for it."]}}